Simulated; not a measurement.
{"formula": "ScVO2(SeO3)2", "space_group": "P2_1/c", "property": "elastic stiffness", "method": {"name": "r²SCAN, from the stresses under strains of about 1% with the atoms relaxed, at 0 K", "program": "dft", "known_error": "In our tests of r²SCAN on semiconductors and insulators without moments, the bulk modulus was typically 6% from the measured one (167 crystals), and the shear modulus 4%, mostly too high (57)."}, "notes": ["The constants are the independent ones, in Voigt's notation, with x along a and y in the plane of a and b.", "The first three moduli are a polycrystal's, as Hill's means of Reuss's and Voigt's bounds, and they give the sound speeds and the Debye temperature. The hydrostatic bulk modulus is a single crystal's, in the limit of zero pressure. The minimum conductivity is Cahill's estimate of what vibrations alone would carry in the same solid fully disordered, at high temperature, and isn't the crystal's.", "An elastically stable crystal can still have unstable vibrations.", "The remaining notes are on the crystal's structure and ground state.", "A real form can lie above another if it is made at high pressure or temperature. DFT can also misrank two forms, as r²SCAN puts rutile above anatase, and hcp Co above bcc.", "In our tests on thirteen oxides of pentavalent V, the gap in r²SCAN was from 13% narrower than the measured one to 30% wider, and more often wider."], "caution": "The crystal's structure or ground state is in some doubt; see the notes after the results.", "structure": {"cell": {"a": 6.621, "b": 15.919, "c": 6.683, "beta": 92.87}, "sites": [["Sc", "4e", 0.0584, 0.1983, 0.3555], ["V", "4e", 0.3314, 0.0166, 0.3152], ["Se", "4e", 0.0417, 0.1049, 0.851], ["Se", "4e", 0.4338, 0.684, 0.9731], ["O", "4e", 0.0247, 0.1766, 0.0361], ["O", "4e", 0.07, 0.1818, 0.6776], ["O", "4e", 0.1205, 0.0688, 0.3676], ["O", "4e", 0.2088, 0.5809, 0.6926], ["O", "4e", 0.2511, 0.6836, 0.1374], ["O", "4e", 0.37, 0.2177, 0.3828], ["O", "4e", 0.4242, 0.0618, 0.1301], ["O", "4e", 0.4956, 0.5723, 0.9694]], "relaxed_in": "r²SCAN", "starting_structure": "a measured one from the Crystallography Open Database"}, "values": {"bulk_modulus_GPa": 42.1, "shear_modulus_GPa": 27.5, "young_modulus_GPa": 67.7, "poisson_ratio": 0.23, "elastically_stable": true, "elastic_constants_GPa": {"C11": 125, "C12": 18.8, "C13": 28.1, "C22": 58.5, "C23": 19.6, "C33": 96.7, "C44": 20.8, "C55": 24.2, "C66": 31.0, "C15": 7.9, "C25": 10.1, "C35": 4.6, "C46": 7.5}, "density_g_per_cm3": 3.6, "hydrostatic_bulk_modulus_GPa": 38.2, "bulk_modulus_bounds_GPa": [38.2, 46.0], "shear_modulus_bounds_GPa": [25.5, 29.5], "universal_anisotropy_index": 0.99, "bulk_over_shear_modulus": 1.53, "young_moduli_along_x_y_z_GPa": [113, 50.1, 86.1], "linear_compressibilities_along_x_y_z_per_TPa": [4.88, 15.0, 6.32], "longitudinal_sound_speed_km_per_s": 4.67, "transverse_sound_speed_km_per_s": 2.76, "mean_sound_speed_km_per_s": 3.06, "debye_temperature_K": 372, "minimum_lattice_thermal_conductivity_W_per_m_K": 0.95}, "measured": ["Measured: density 3.647 g/cm³ (β, calculated from X-ray cell).", "Measured: density 3.938 g/cm³ (α, calculated from X-ray cell)."], "ground_state": {"method": "r²SCAN", "program": "dft", "energy_above_hull_meV_per_atom": 7, "magnetic_order": "none"}, "notes_on_the_results": {"notes": ["The remaining notes are on the crystal's structure and ground state.", "The crystal lies 7 meV per atom above another structure of this formula, a measured one (COD 4336278) in space group P2_1/c too but with its atoms arranged differently."]}, "run_times": {"this_property": ["r²SCAN relaxation in a fixed cell for the elastic constants, 9 runs (48 atoms, 30 k-points): from 38 s (4 steps) to 98 s (8 steps) on 16 vCPUs (AMD EPYC), summing to 10 min."]}}